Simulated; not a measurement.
{"property": "how strain changes a point defect's energies", "host": "orthorhombic NiSi", "formula": "NiSi", "defect": "P on a site of Ni", "symbol": "P_Ni", "method": "Plane-wave PAW DFT, in a supercell of 96 sites with 4×4×4 k-points, Methfessel–Paxton smearing of 0.2 eV and the defect's own symmetry, at 0 K and without vibrations, dispersion or spin–orbit coupling. It started on that site and was rattled and relaxed, and no other site was searched. PBEsol relaxed the atoms to 0.005 eV/Å without strain, and to 0.01 at each strain of the series. r²SCAN and RPBE each moved the atoms again, without strain. Each method has its own lattice and elastic constants, and its cutoff's middle is 390 eV in PBEsol, 570 eV in r²SCAN and 390 eV in RPBE. Each relaxed cell was searched for lower electronic states of that symmetry. A strained one starts from the unstrained structure and magnetic order, so another form may come lower under strain. Dipoles come from the stress less the perfect supercell's, averaged over the defect's own symmetry.", "known_error": "On about 4×4×4 k-points the main method (PBEsol, or RPBE in Fe, Co and Ni) missed 63 measured volumes of solutes and vacancies in elemental metals by just over 25% of their mean size on average, with every clear sign right, which narrowly fails a mark that was set beforehand. It was worst in iron and for both vacancies that were checked, whose contractions came out about twice the measured ones. No compound was checked. The series' departures from straight lines depend on the k-mesh, and are unsure.", "definitions": "Strain and stress are positive in tension. The conventional cell's a lies along x and its b in the plane of x and y, and tensors are listed as xx, yy, zz, yz, xz and xy. The elastic dipole is minus the formation energy's slope in the strain, with the atoms' chemical potentials fixed. The relaxation volume is that energy's slope in the pressure, where 1 Å³ is 6.24 meV/GPa. It's the crystal's change of volume at a fixed number of sites. An atom's listed neighbours are only its nearest, and may leave out bonds that are over about a tenth longer. Under biaxial strain the crystal is a film on the named plane with a free face, and under uniaxial stress a bar along the named direction with free sides, both by linear elasticity.", "notes": ["In this host the slopes under biaxial strain or uniaxial stress depend on the k-mesh, and are rough. In four repeats on a finer k-mesh in this host, a slope under biaxial strain or uniaxial stress moved by 12 to 43% of its record's largest.", "At a biaxial strain of +2% in PBEsol, the defect may have changed its form, as an atom moved 0.44 Å."], "host_crystal": {"space_group": "Pnma", "a_b_c_Å": {"PBEsol": [5.099, 3.359, 5.511], "r²SCAN": [5.111, 3.345, 5.568], "RPBE": [5.213, 3.378, 5.667]}, "volume_per_atom_Å3": {"PBEsol": 11.8, "r²SCAN": 11.9, "RPBE": 12.48}, "bulk_modulus_GPa": {"PBEsol": 182, "r²SCAN": 179, "RPBE": 156}, "elastic_constants_in_PBEsol_GPa": {"C11": 294, "C12": 178, "C13": 100, "C22": 244, "C23": 165, "C33": 246, "C44": 119, "C55": 142, "C66": 141}}, "structure_in_PBEsol": {"point_group_within_0.04_Å": "m", "in_words": "One P has 4 Si at 2.27 to 2.43 Å and 2 Ni at 2.43 to 2.51 Å, and lies 0.38 Å from a site of Ni, which in the perfect crystal has 6 neighbours at a mean 2.33 Å. The host's other largest moves are Si by 0.37 Å.", "nearest_atoms_Å": ["P 0.00 0.00 0.00", "Si -0.93 -1.82 0.99", "Si -0.93 1.82 0.99", "Si 0.95 0.00 2.19", "Ni 2.41 0.00 0.30", "Si -1.49 0.00 -1.92", "Ni -2.49 0.00 0.32"]}, "Bader_charges_and_volumes_in_PBEsol": "P -1.18 e and 16.6 Å³; the perfect host's Ni -0.57 e and 12.2 Å³; the perfect host's Si +0.57 e and 11.4 Å³", "elastic_dipole_eV": {"PBEsol": [1.6, 12.6, 12.8, 0.0, -1.1, 0.0], "r²SCAN": [0.7, 13.2, 14.2, 0.0, -1.3, 0.0], "RPBE": [1.2, 11.4, 12.3, 0.0, -0.9, 0.0]}, "relaxation_volume_Å3": {"PBEsol": 7.7, "r²SCAN": 8.6, "RPBE": 8.7}, "slopes_of_the_formation_energy": {"meV_per_%_of_biaxial_strain": {"(0 0 1)": {"PBEsol": -5, "r²SCAN": 1, "RPBE": -3}}, "meV_per_%_of_strain_under_uniaxial_stress": {"[1 0 0]": {"PBEsol": 70, "r²SCAN": 82, "RPBE": 68}}}, "agreement_of_the_methods": "Each of the defect's volumes and slopes has 3 methods. Of the 2 that aren't close to zero, they agree on every sign, and their range is a median 14% of the largest size.", "series_in_PBEsol": {"hydrostatic_pressure": {"volume_change_%": [-1.5, 0.0, 1.5], "pressure_GPa": [2.82, 0.0, -2.63], "defect": {"change_in_formation_energy_meV": [132, 0, -131], "mean_distance_from_P_to_its_4_nearest_Si_Å": [2.33, 2.339, 2.347]}}, "biaxial_strain_on_(0 0 1)": {"strain_%": [-2.0, -1.0, 0.0, 1.0, 2.0], "stress_GPa": [-6.68, -3.2, 0.0, 2.91, 5.59], "volume_change_per_unit_strain": 0.92, "defect": {"change_in_formation_energy_meV": [-55, -12, 0, -20, -119], "mean_distance_from_P_to_its_4_nearest_Si_Å": [2.319, 2.328, 2.339, 2.351, 2.381]}}, "uniaxial_stress_along_[1 0 0]": {"strain_%": [-1.0, 0.0, 1.0], "stress_GPa": [-1.74, 0.0, 1.46], "volume_change_per_unit_strain": 0.32, "defect": {"change_in_formation_energy_meV": [-72, 0, 66], "mean_distance_from_P_to_its_4_nearest_Si_Å": [2.338, 2.339, 2.341]}}}, "run_times": ["PBEsol relaxation, in the DFT code (96 atoms): 61 s on 32 vCPUs (Intel Xeon).", "PBEsol relaxation and search for lower states of the perfect supercell, in the DFT code (96 atoms): 40 s on 32 vCPUs (AMD EPYC).", "PBEsol relaxation and search for lower states, in the DFT code (96 atoms): 445 s on 32 vCPUs (Intel Xeon).", "PBEsol relaxations and searches for lower states under strain of the perfect supercell, in the DFT code, 3 runs (96 atoms): 86 to 167 s each on 32 vCPUs (AMD EPYC).", "PBEsol relaxations and searches for lower states under strain, in the DFT code, 3 runs (96 atoms): 244 to 678 s each on 32 vCPUs (AMD EPYC, Intel Xeon).", "r²SCAN relaxation and search for lower states of the perfect supercell, in the DFT code (96 atoms): 93 s on 32 vCPUs (AMD EPYC).", "r²SCAN relaxation and search for lower states, in the DFT code (96 atoms): 654 s on 32 vCPUs (AMD EPYC 9755).", "RPBE relaxation and search for lower states of the perfect supercell, in the DFT code (96 atoms): 44 s on 32 vCPUs (AMD EPYC).", "RPBE relaxation and search for lower states, in the DFT code (96 atoms): 192 s on 32 vCPUs (Intel Xeon)."]}